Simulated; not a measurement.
{"formula": "Y3ZrPd12", "space_group": "P4/mmm", "property": "plasma frequency and Fermi velocity", "method": {"name": "r²SCAN", "program": "The DFT code and BoltzTraP2 26.3.1", "known_error": "In our tests on 28 metals, its plasma frequencies missed the measured ones by 13% in the median and were mostly too high, most of all in the magnets Fe and FeSn, at 1.7 and 2.6 times the measured."}, "notes": ["BoltzTraP2 interpolated the bands from 90 irreducible k-points. The sums over the Fermi surface are at 300 K, without spin–orbit coupling. The plasma frequency is Drude's, unscreened. All electrons are taken to have one mean free path λ, which isn't calculated. Correlations that make electrons heavier are left out."], "values": {"plasma_frequency_eV": 3.89, "rms_fermi_velocity_1e5_m_per_s": 6.33, "resistivity_times_mean_free_path_1e-16_ohm_m2": 22.2, "lowest_plasma_frequency_eV": 3.86, "highest_plasma_frequency_eV": 3.9, "resistivity_times_mean_free_path_along_best_axis_1e-16_ohm_m2": 20.5, "resistivity_times_mean_free_path_along_worst_axis_1e-16_ohm_m2": 26.4}, "structure": {"cell": {"a": 4.068, "c": 16.294}, "sites": [["Y", "1a", 0, 0, 0], ["Y", "2g", 0, 0, 0.2517], ["Zr", "1b", 0, 0, 0.5], ["Pd", "1c", 0.5, 0.5, 0], ["Pd", "1d", 0.5, 0.5, 0.5], ["Pd", "2h", 0.5, 0.5, 0.2542], ["Pd", "4i", 0, 0.5, 0.1269], ["Pd", "4i", 0, 0.5, 0.3817]], "relaxed_in": "r²SCAN", "starting_structure": "a calculated one from the Alexandria database"}, "ground_state": {"method": "r²SCAN", "program": "dft", "energy_above_hull_meV_per_atom": 1, "magnetic_order": "none"}, "notes_on_the_results": {"notes": ["The plasma frequency is 3.90 eV in the ab plane and 3.86 along c, with a root mean square of 3.89. On their own k-mesh, these sums have 0.24 states per eV and atom at the Fermi level.", "The resistivity times λ is 20.5 × 10⁻¹⁶ Ω m² in the ab plane and 26.4 along c, with a harmonic mean of 22.2."]}, "run_times": {"this_property": ["r²SCAN single point with band energies, 3 runs (16 atoms, 196 k-points): from 11 s (bands at 40 k-points) to 40 s (bands at 320 k-points) on 16 vCPUs (AMD EPYC), summing to 67 s.", "BoltzTraP2, band interpolation and Boltzmann transport, 2 runs (16 atoms, 9 bands): 10 s (40 irreducible k-points) and 10 s (90 irreducible k-points) on 4 vCPUs (AMD EPYC).", "Together these used 19 vCPU-minutes."]}}